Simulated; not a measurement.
{"formula": "FeTaSe4", "space_group": "P2/m", "property": "plasma frequency and Fermi velocity", "method": {"name": "r²SCAN+rVV10", "program": "The DFT code and BoltzTraP2 26.3.1", "known_error": "In our tests on 28 metals, its plasma frequencies missed the measured ones by 13% in the median and were mostly too high, most of all in the magnets Fe and FeSn, at 1.7 and 2.6 times the measured."}, "notes": ["BoltzTraP2 interpolated the bands from 583 irreducible k-points. The sums over the Fermi surface are at 300 K, without spin–orbit coupling. The plasma frequency is Drude's, unscreened. All electrons are taken to have one mean free path λ, which isn't calculated. Correlations that make electrons heavier are left out.", "These are the figures of the magnetic order that is given, and can change much with that order.", "The remaining notes are on the crystal's structure and ground state.", "Without a U, r²SCAN+rVV10 can turn an insulating sulfide or selenide with moments into a metal, as r²SCAN did GaV₄S₈ in our tests, though most such metals had no gap in HSE06 either.", "r²SCAN+rVV10 can give a metal moments that are too large, or that the real one lacks, and can choose the wrong order."], "caution": "The crystal's structure or ground state is in some doubt; see the notes after the results.", "structure": {"cell": {"a": 6.239, "b": 3.558, "c": 6.031, "beta": 90.39}, "sites": [["Fe", "1a", 0, 0, 0], ["Ta", "1e", 0.5, 0.5, 0], ["Se", "2m", 0.3355, 0, 0.7408], ["Se", "2n", 0.1646, 0.5, 0.2428]], "relaxed_in": "r²SCAN+rVV10", "starting_structure": "a calculated one from the Alexandria database"}, "values": {"plasma_frequency_eV": 1.6, "rms_fermi_velocity_1e5_m_per_s": 3.03, "resistivity_times_mean_free_path_1e-16_ohm_m2": 64.0, "lowest_plasma_frequency_eV": 0.64, "highest_plasma_frequency_eV": 2.21, "resistivity_times_mean_free_path_along_best_axis_1e-16_ohm_m2": 35.4, "resistivity_times_mean_free_path_along_worst_axis_1e-16_ohm_m2": 278}, "ground_state": {"method": "r²SCAN+rVV10", "program": "dft", "energy_above_hull_meV_per_atom": 58, "magnetic_order": "antiferromagnetic"}, "notes_on_the_results": {"notes": ["The plasma frequency is 2.21 eV along b, 1.56 along a and 0.64 along c, with a root mean square of 1.60. On their own k-mesh, these sums have 0.24 states per eV and atom at the Fermi level.", "The resistivity times λ is 35.4 × 10⁻¹⁶ Ω m² along b, 66.5 at 2° from the normal to the bc plane and 278 at 2° from c, with a harmonic mean of 64.0.", "The remaining notes are on the crystal's structure and ground state.", "The crystal's relaxation moved far from the starting structure.", "Another structure of this formula, one built by analogy with a form of TaRuTe₄, in space group Pmn2_1, lies 39 meV per atom below the crystal."]}, "run_times": {"this_property": ["r²SCAN+rVV10 single point with band energies, 5 runs (12 atoms, 320 k-points, spin-polarised): from 54 s (bands at 86 k-points) to 97 s (bands at 320 k-points) on 16 vCPUs (Intel Xeon), summing to 6.5 min.", "BoltzTraP2, band interpolation and Boltzmann transport, 3 runs (12 atoms, 14 bands): from 5 s (86 irreducible k-points) to 6 s (216 irreducible k-points) on 4 vCPUs (Intel Xeon), summing to 16 s.", "Together these used 1.7 vCPU-hours."]}}